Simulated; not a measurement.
{"property": "migration barrier, by several methods", "host": "HfSiO4", "host_structure": "zircon-type", "defect": "interstitial Au", "charge": -1, "unpaired_electrons": 0, "definition": "The highest point of the lowest path that was found on which the guest can travel without end in at least one direction, counted from the defect's lowest form (a form is a relaxed local minimum), at a fixed charge and spin. As for diffusion in equilibrium, the path needn't pass through that form, though a guest that starts there has to get out of it first. The guest may take a host atom's site while that atom stays beside it (within 3.3 Å for the lowest form, unless the path has a lower one, and about 4.7 Å on the way, or 0.3 Å more in the larger cell). It leaves out the energy to form the defect, and any trapping at others. That path is r²SCAN's, for travel along [0 0 1]. A rough first look in r²SCAN tried the charges +3, +1 and −1. This one was taken as the lowest of those over part of the gap. It needn't be the stable one at a given Fermi level.", "in_every_method": "The structures are r²SCAN's, in fixed supercells on the host's r²SCAN lattice, and the other methods' values are at those. A method shares the doubts of those that it builds on. There is no zero-point, thermal or spin–orbit term, and the two functionals have no added dispersion term. The values are for supercells with no spin polarisation, and a state with opposite moments on two parts of the defect can be lower. A charged cell has a uniform background, and no correction, which would nearly cancel in a barrier.", "check_against_measurements": "The only measured barriers of interstitials in oxides were of H, Li and He in TiO₂, SnO₂ and In₂O₃. The methods agreed far better with each other than with those. The search can miss a lower form or path, which no later method would mend, and a measured barrier can include trapping or be along a harder direction.", "methods": [{"method": "r²SCAN", "program": "dft", "how": "Plane-wave PAW DFT, on the host's r²SCAN lattice, with the supercell fixed and all atoms free. Forms were relaxed from many starts and joined by climbing-image elastic bands, in r²SCAN at 420 eV, in 96 sites with one mean-value k-point. The search then went on from its low forms and hops in 324 sites with the Γ point. In all it took 206 relaxations and 150 bands in r²SCAN. r²SCAN's barrier is from single points on the deciding structures, at 520 eV with one mean-value k-point. Those runs were made earlier, and aren't among the times below.", "known_error": "It missed 5 measured barriers in oxides by 0.42 eV on average (at worst 1.16 too low).", "barrier_eV": 0.39}, {"method": "HSE06", "program": "dft", "how": "r²SCAN's value, plus the change from r²SCAN to HSE06 in self-consistent single points, in 96 sites at 520 eV with one mean-value k-point.", "known_error": "It missed 5 measured barriers in oxides by 0.44 eV on average (at worst 1.17 too low).", "barrier_eV": 0.54}, {"method": "RPA+ on r²SCAN's orbitals", "program": "dft", "how": "r²SCAN's value, plus the change from r²SCAN to exact exchange with random-phase correlation and a local short-range correction, evaluated once on r²SCAN's orbitals. That is for the whole cell of 96 sites at 500 eV, without the cores' correlation, at the one k-point (½, ½, 0).", "known_error": "It missed 5 measured barriers in oxides by 0.47 eV on average (at worst 1.16 too low). Another k-point moved its change by up to 0.24 eV in a test with a small gap, and by 0.03 or less in four others.", "barrier_eV": 0.43, "each_run_with_its_scf": ["31.6 minutes on 32 vCPUs, with 29 GiB", "33.0 minutes on 32 vCPUs, with 29 GiB"]}, {"method": "RPA+ on HSE06's orbitals", "program": "dft", "how": "HSE06's value, plus the change from HSE06 to exact exchange with random-phase correlation and a local short-range correction, evaluated once on HSE06's orbitals. That is for the whole cell of 96 sites at 500 eV, without the cores' correlation, at the one k-point (½, ½, 0).", "known_error": "It missed 5 measured barriers in oxides by 0.47 eV on average (at worst 1.16 too low). Other k-points moved its change by up to 0.05 eV in five hops in Si and Ge.", "barrier_eV": 0.42, "each_run_with_its_scf": ["37.6 minutes on 32 vCPUs, with 43 GiB", "43.8 minutes on 32 vCPUs, with 43 GiB"]}, {"method": "CCSD(T) embedded in RPA+", "program": "dft", "how": "The value in RPA+ on HSE06's orbitals, plus the change when coupled cluster with singles, doubles and perturbative triples replaces it for a region around the defect, in the same cell and at the same k-point. It keeps about 8 to 11 virtual natural orbitals for each occupied one, with an MP2 correction for more. The rest of the crystal stays in RPA+.", "known_error": "It missed 5 measured barriers in oxides by 0.46 eV on average (at worst 1.13 too low). A larger region or more virtual orbitals moved it by up to 0.03 eV in five simple closed-shell hops.", "why_null": "It wasn't run, since a region of whole shells, with all the nearest neighbours of the atoms that change, would have over about 48 occupied orbitals, the limit that was set for these machines' memory.", "barrier_eV": null}], "structures": {"about": "r²SCAN's places in the smaller cell, in Å, of the atoms near the change, at the minimum and then at the saddle, where like atoms are paired by nearness. The saddle needn't lie beside the minimum, so the arrows needn't show a single hop, and an atom's periodic image may be nearer to the guest than the place that is shown.", "unit_cell_ang": [[6.582, 0.0, 0.0], [0.0, 6.582, 0.0], [0.0, 0.0, 5.971]], "supercell_ang": [[-6.582, 6.582, 5.971], [6.582, -6.582, 5.971], [6.582, 6.582, -5.971]], "atoms": ["Au 0.00 0.00 0.00 → -0.17 0.42 0.20", "O 0.75 -2.58 -0.17 → 0.42 -1.86 -0.18", "Si 1.46 -1.43 0.92 → 1.48 -1.29 0.96", "Si 1.37 -4.22 -0.51 → 1.45 -4.52 -0.55", "Hf 1.47 -1.34 -1.99 → 1.46 -1.28 -2.02", "O 1.87 -3.37 -1.89 → 1.54 -3.38 -1.70", "O 0.28 2.28 0.50 → 0.42 2.69 0.61", "O 0.22 -4.76 0.61 → 0.23 -4.55 0.52", "O -1.99 0.85 -0.97 → -2.33 0.83 -1.05", "O 2.75 -1.21 -0.09 → 2.71 -1.19 -0.11", "Hf -2.03 -1.39 -0.58 → -1.95 -1.29 -0.56", "O 1.51 -2.48 2.18 → 1.49 -2.45 2.10", "Si 1.55 2.22 -0.57 → 1.50 2.13 -0.53", "O 1.63 1.00 -1.66 → 1.65 0.91 -1.68", "O -2.11 0.00 1.40 → -2.32 0.00 1.48", "O -0.65 -1.35 -2.42 → -0.64 -1.20 -2.42", "Hf -1.90 2.08 0.97 → -1.95 2.12 0.99", "O 1.64 -0.09 2.10 → 1.64 -0.07 2.11", "O 2.64 -4.42 0.55 → 2.66 -4.49 0.52", "O -1.88 -2.44 1.36 → -1.86 -2.42 1.37", "O -1.88 -3.39 -0.93 → -1.87 -3.35 -0.95", "O -0.60 2.00 2.84 → -0.64 2.03 2.85", "Hf 1.49 2.01 2.46 → 1.46 2.11 2.45", "Si -1.87 2.07 -2.03 → -1.94 2.05 -2.03"]}, "run_times": ["r²SCAN single point, in the DFT code, 2 runs (97 atoms): 9 to 12 s each on 16 vCPUs (AMD EPYC).", "HSE06 single point, in the DFT code, 2 runs (97 atoms): 68 s each on 16 vCPUs (AMD EPYC).", "RPA+ single point on r²SCAN's orbitals, in the DFT code, 2 runs (97 atoms): 1,900 to 1,978 s each on 32 vCPUs (AMD EPYC).", "RPA+ single point on HSE06's orbitals, in the DFT code, 2 runs (97 atoms): 2,259 to 2,629 s each on 32 vCPUs (AMD EPYC)."]}